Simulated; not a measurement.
{"formula": "LiScVF6", "space_group": "P4_2nm", "property": "orbital make-up of the electronic states", "method": {"name": "r²SCAN+U (U = 1 eV on V), with Löwdin's projections of the states", "program": "our DFT code", "known_error": "In our tests on eleven compounds of Cr to Ni, VASP's U, which acts on other orbitals than our DFT code's, gave the d states 1 to 9 points more of the valence edge, in one made the lowest empty state another band's, and moved the d states' centre up by up to 0.4 eV and the anion's p down by up to 0.6 in the five where those were compared, while another choice of orbitals often changes a share by 10 to 60% of itself."}, "notes": ["Our DFT code projects the states on free atoms' orbitals, made orthogonal by Löwdin's method, and our own script averages over energy, so counts and shares are approximate.", "A shell's centre is the mean energy of the middle 80% of its filled states, over all its element's atoms, and its marks are the means around their 10% and 90% points. Its count includes its share of the bonds, so a formally empty shell has one too.", "What a shell has below the lowest energy that is counted, as in the 2s bands of N, O and F, is left out, so its count can be short.", "Energies are from the valence-band top, and states are counted down to −12 eV. A shell may have gaps between its marks, so its centre is a mean and needn't be a level. Weight in a distant band can pull a mark far out, and the centre too.", "The U lowers the filled states of the shell that it acts on and raises the empty ones, so these figures depend on its size.", "The shares of the highest filled and the lowest empty state are means over any states that are degenerate with them. Those within 0.3 eV can differ, since a flatter band nearby can outweigh that state.", "The rest of the states lies in shells that aren't named, such as most elements' outer s, or in no orbital, as between the atoms. Most metals' empty p shells aren't projected on, so their neighbours' counts and shares take in part of that weight.", "The d shell of Sc is wide enough to take in part of the neighbours' states, so its weight in the filled states can be too high.", "The remaining notes are on the crystal's structure and ground state.", "In our tests on five chlorides and bromides, the gap in r²SCAN with a U was up to 1.5 eV too narrow. We have tested no fluoride, whose gap may be several eV too narrow.", "r²SCAN+U can choose the wrong magnetic order, or give one to a crystal that really has none."], "caution": "The crystal's structure or ground state is in some doubt; see the notes after the results.", "structure": {"cell": {"a": 4.771, "c": 9.406}, "sites": [["Li", "2a", 0, 0, 0], ["Sc", "2a", 0, 0, 0.3343], ["V", "2a", 0, 0, 0.6684], ["F", "4c", 0.1934, 0.1934, 0.1706], ["F", "4c", 0.1985, 0.1985, 0.4963], ["F", "4c", 0.2001, 0.2001, 0.8364]], "relaxed_in": "r²SCAN+U (U = 1 eV on V)", "starting_structure": "a calculated one from the Alexandria database"}, "values": {"filled_shells": {"Sc 3d": {"electrons_per_atom": 1.0, "centre_eV": -7.08, "lower_mark_eV": -7.8, "upper_mark_eV": -5.9}, "V 3d": {"electrons_per_atom": 3.4, "centre_eV": -0.79, "lower_mark_eV": -6.7, "upper_mark_eV": -0.1}, "F 2p": {"electrons_per_atom": 5.6, "centre_eV": -6.39, "lower_mark_eV": -7.6, "upper_mark_eV": -5.4}}, "shares_within_0.3_eV_of_the_valence_band_top_percent": {"V 3d": 92, "F 2p": 7, "Sc 3d": 1, "the rest": 1}, "shares_within_0.3_eV_of_the_conduction_band_bottom_percent": {"Sc 3d": 88, "F 2p": 8, "V 3d": 2, "the rest": 2}, "shares_of_the_highest_filled_state_percent": {"V 3d": 91, "F 2p": 8, "Sc 3d": 1}, "shares_of_the_lowest_empty_state_percent": {"Sc 3d": 82, "V 3d": 7, "F 2p": 5, "the rest": 6}, "other_spins_edge_below_the_valence_band_top_eV": 4.97, "other_spins_edge_above_the_conduction_band_bottom_eV": 0.04, "top_and_bottom_have_opposite_spins": false}, "ground_state": {"method": "r²SCAN+U", "program": "our DFT code", "energy_above_hull_meV_per_atom": 10, "magnetic_order": "ferromagnetic", "kind_of_order_is_decided_in_this_method": false}, "notes_on_the_results": {"notes": ["The remaining notes are on the crystal's structure and ground state.", "The crystal lies 10 meV per atom above another structure of this formula, one built by analogy with a form of LiMnVF₆, in space group P321.", "The magnetic order is undecided, since the lowest states are too close to rank with confidence.", "The gap depends on the order: in r²SCAN+U and on the same k-points, another state, with opposed spins and no net moment, has a gap that is 0.06 eV wider."]}, "run_times": {"this_property": ["Our DFT code, r²SCAN+U single point with density of states (18 atoms, 108 k-points, 864-point k-mesh for the density of states, spin-polarised): 77 s on 16 vCPUs (Intel Xeon)."]}}